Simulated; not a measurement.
{"material": "amorphous B₃₉Zn₃₉Si₂₂ oxide", "family": "silicate glasses and oxynitrides", "design": {"base": "B", "second": "Si", "second_percent": 22, "third": "Zn", "third_percent": 39, "fourth": null, "fourth_percent": 0, "nitrogen": 0}, "nominal_atomic_percent": {"B": 16.15, "O": 58.59, "Si": 9.11, "Zn": 16.15}, "method": "One cell of this glass, which learned potentials quenched from the melt and DFT then relaxed. One cell's values scatter about the glass's. Springs kept the hot anions from pairing. So fast a quench leaves more disorder than a real glass has, and the composition may really crystallise or unmix. VASP then calculated the cells in r²SCAN+rVV10 at one k-point, without spin. A cell counts as relaxed if no force is over 0.15 eV/Å. A learned potential proposes how the ions follow a strain or a field, and directions in which it slides are pinned. That can leave one cell's modulus a fifth too high. The moduli are Voigt's averages, an upper bound. Neighbours are counted within 1.32 times the cation's usual distance to its three nearest anions, and their means are over the cations. The mean bond length averages each kind of bond's median. The formation energy is from the elements' crystals and molecules, whose runs had their own cutoff and k-meshes, with no correction. The electrons' responses are plain r²SCAN's. The spectrum is of independent electrons on a finer mesh, with the empty bands raised by HSE06's shift. Tauc's line is fitted where α is 30,000 to 200,000 per cm, and no gap is given where it ends well below the cells' lowest transitions. The index is at 633 nm, from ε∞ in a finite field, with that spectrum's dispersion.", "check_against_measurements": {"summary": "Against measurements on dense films and bulk glasses of oxides and oxynitrides, this method's mean error, and its root-mean-square error in a change, were: density 1% low and 5% (45 cases); Young's modulus 18% low and 21% (29 cases); index 1% high and 3% (34 cases); dielectric constant κ 3% low and 37% (76 cases); Tauc gap 13% low and 23% (31 cases, and 1 with no value). Over amorphous materials of all sorts, they were 1% high and 2% for 50 bond lengths, and 1% high and 13% for 53 coordination numbers. No formation energy or thermal conductivity was compared.", "properties": {"density": {"bar": "met", "least_change_taken_as_resolved": "12%"}, "Young's modulus": {"bar": "missed, with an error in a change of 21% (23% among films), against a bar of 11% and 64% for predicting no change", "least_change_taken_as_resolved": "26%"}, "refractive index": {"bar": "missed, with an error in a change of 4.1% among films, against a bar of 3.5% and 19% for predicting no change", "least_change_taken_as_resolved": "7%"}, "dielectric constant κ": {"bar": "missed, with an error in a change of 37% (45% among films), against a bar of 15% and 90% for predicting no change", "least_change_taken_as_resolved": "57%"}, "Tauc gap": {"bar": "missed, with an error in a change of 23%, against a bar of 9% and 39% for predicting no change", "least_change_taken_as_resolved": "26%"}, "mean bond length": {"bar": "missed, with an error in a change of 2.7% among films, against a bar of 2% and 22% for predicting no change", "least_change_taken_as_resolved": "4%"}, "mean coordination number": {"bar": "missed, with an error in a change of 13% (15% among films), against a bar of 10% and 69% for predicting no change", "least_change_taken_as_resolved": "17%"}}}, "atoms_in_the_cell": {"B": 16, "O": 58, "Si": 9, "Zn": 16}, "density_g_per_cm3": 3.205, "youngs_modulus_gpa": 54.059, "mean_coordination": 3.732, "mean_bond_length_angstrom": 1.705, "formation_energy_ev_per_atom": -2.336, "bulk_modulus_gpa": 45.641, "shear_modulus_gpa": 20.75, "failures": [], "structure_from_the_learned_potential": {"cubic_cell_side_angstrom": 10.752, "positions_angstrom": {"B": [[7.946, 3.311, 2.689], [3.015, 6.771, 4.053], [2.792, 5.412, 7.738], [10.078, 3.592, 9.878], [6.992, 10.565, 2.181], [5.137, 0.088, 3.792], [4.042, 5.373, 2.382], [6.547, 6.619, 6.287], [6.396, 4.256, 7.136], [10.386, 3.836, 3.036], [5.032, 4.121, 0.599], [8.494, 8.584, 2.282], [5.967, 6.315, 10.461], [8.909, 6.519, 6.077], [5.054, 8.422, 0.502], [7.409, 1.788, 0.808]], "O": [[4.154, 6.036, 3.561], [0.457, 6.692, 1.77], [5.688, 3.636, 6.139], [10.223, 2.376, 10.525], [1.578, 5.535, 7.079], [2.837, 0.616, 6.047], [1.805, 9.965, 2.304], [9.793, 7.536, 6.278], [4.048, 9.072, 1.14], [2.629, 7.844, 3.095], [2.064, 1.477, 3.632], [3.22, 4.238, 8.272], [8.474, 7.956, 0.993], [9.446, 8.441, 3.153], [0.374, 9.449, 7.481], [5.374, 0.715, 4.962], [1.765, 5.896, 3.938], [7.158, 2.812, 1.659], [3.77, 9.116, 7.144], [4.139, 9.916, 3.67], [1.552, 1.407, 1.041], [6.153, 9.111, 0.068], [7.44, 1.965, 10.206], [9.244, 3.53, 2.359], [3.649, 6.51, 7.792], [2.878, 5.411, 1.622], [6.818, 0.353, 7.355], [3.109, 7.297, 5.353], [0.467, 1.639, 5.832], [9.029, 10.14, 5.948], [0.641, 9.249, 4.977], [10.66, 10.593, 10.308], [7.019, 3.511, 8.091], [10.468, 3.914, 4.39], [9.305, 4.587, 10.469], [5.582, 7.546, 6.193], [9.273, 1.104, 8.007], [0.719, 4.115, 2.253], [6.473, 5.613, 7.217], [10.572, 3.768, 8.625], [1.619, 1.618, 9.163], [7.354, 9.339, 2.589], [8.332, 1.787, 5.611], [5.056, 4.618, 1.884], [8.414, 9.279, 9.427], [7.681, 6.79, 5.54], [7.076, 6.881, 9.882], [4.445, 1.629, 8.102], [10.468, 7.037, 9.367], [4.988, 7.055, 0.316], [7.454, 3.573, 3.915], [5.908, 0.45, 2.702], [2.595, 3.193, 5.515], [4.466, 3.055, 0.11], [7.72, 0.503, 1.222], [5.907, 4.942, 10.476], [10.404, 0.72, 2.844], [9.294, 5.283, 6.499]], "Si": [[4.021, 7.597, 6.641], [1.201, 0.748, 2.478], [3.24, 9.215, 2.529], [1.445, 5.558, 2.34], [7.566, 8.368, 10.409], [8.299, 0.629, 6.814], [0.688, 1.253, 10.438], [2.002, 1.711, 5.239], [10.284, 9.067, 6.145]], "Zn": [[9.869, 0.878, 4.596], [0.559, 8.323, 3.165], [3.299, 2.591, 9.452], [0.269, 2.036, 7.735], [7.596, 4.132, 9.791], [6.394, 2.306, 4.903], [8.802, 0.433, 9.801], [1.294, 4.666, 5.381], [10.504, 8.917, 9.243], [10.009, 6.387, 0.316], [10.641, 5.679, 8.047], [8.805, 3.779, 5.394], [3.961, 3.084, 6.859], [4.69, 0.121, 6.8], [6.243, 1.761, 8.64], [2.049, 9.665, 6.421]]}}, "structure_relaxed_by_dft": {"cubic_cell_side_angstrom": 10.753, "positions_angstrom": {"B": [[7.926, 3.301, 2.683], [3.017, 6.745, 4.067], [2.78, 5.424, 7.762], [10.073, 3.605, 9.894], [7.044, 10.554, 2.182], [5.146, 0.11, 3.793], [4.058, 5.323, 2.407], [6.556, 6.647, 6.298], [6.418, 4.286, 7.135], [10.373, 3.824, 3.007], [5.05, 4.083, 0.605], [8.544, 8.525, 2.331], [5.977, 6.293, 10.49], [8.92, 6.53, 6.054], [5.075, 8.401, 0.553], [7.392, 1.785, 0.794]], "O": [[4.15, 5.977, 3.597], [0.526, 6.729, 1.704], [5.682, 3.695, 6.134], [10.22, 2.384, 10.534], [1.562, 5.525, 7.098], [2.826, 0.651, 6.038], [1.81, 9.954, 2.309], [9.816, 7.539, 6.266], [4.07, 9.065, 1.174], [2.671, 7.837, 3.121], [2.002, 1.495, 3.628], [3.228, 4.252, 8.293], [8.526, 7.967, 1.0], [9.448, 8.221, 3.22], [0.355, 9.48, 7.456], [5.368, 0.773, 4.948], [1.738, 5.896, 3.916], [7.128, 2.789, 1.668], [3.761, 9.138, 7.103], [4.13, 9.954, 3.683], [1.531, 1.395, 1.044], [6.187, 9.086, 0.133], [7.426, 1.982, 10.194], [9.236, 3.452, 2.35], [3.621, 6.54, 7.818], [2.9, 5.366, 1.636], [6.799, 0.345, 7.346], [3.091, 7.243, 5.377], [0.45, 1.681, 5.836], [9.016, 10.147, 5.925], [0.636, 9.278, 4.95], [10.643, 10.592, 10.303], [7.064, 3.514, 8.057], [10.47, 3.908, 4.362], [9.293, 4.6, 10.488], [5.566, 7.55, 6.199], [9.256, 1.104, 7.998], [0.68, 4.142, 2.2], [6.509, 5.643, 7.235], [10.558, 3.784, 8.635], [1.603, 1.627, 9.162], [7.467, 9.361, 2.634], [8.322, 1.794, 5.598], [5.079, 4.583, 1.895], [8.395, 9.262, 9.405], [7.684, 6.831, 5.543], [7.097, 6.858, 9.924], [4.443, 1.658, 8.081], [10.434, 7.061, 9.358], [5.0, 7.033, 0.352], [7.443, 3.616, 3.905], [5.943, 0.408, 2.701], [2.592, 3.228, 5.492], [4.482, 3.015, 0.113], [7.733, 0.499, 1.196], [5.913, 4.917, 10.48], [10.374, 0.646, 2.834], [9.307, 5.285, 6.463]], "Si": [[4.006, 7.603, 6.645], [1.175, 0.724, 2.475], [3.248, 9.217, 2.552], [1.449, 5.561, 2.309], [7.591, 8.353, 10.428], [8.281, 0.629, 6.798], [0.672, 1.252, 10.437], [1.985, 1.746, 5.234], [10.275, 9.076, 6.116]], "Zn": [[9.874, 0.905, 4.59], [0.572, 8.301, 3.17], [3.292, 2.588, 9.451], [0.244, 2.049, 7.737], [7.598, 4.123, 9.779], [6.379, 2.363, 4.898], [8.776, 0.414, 9.786], [1.271, 4.688, 5.384], [10.503, 8.933, 9.216], [10.008, 6.41, 0.318], [10.62, 5.698, 8.057], [8.814, 3.768, 5.384], [3.955, 3.118, 6.844], [4.69, 0.137, 6.792], [6.239, 1.787, 8.619], [2.036, 9.704, 6.413]]}}, "run_times": ["melt and quench on the learned potential PET-MAD-S 1.6 (with VASP's single points, to correct its pressure), 6 runs (99 atoms): 2,155 to 3,514 s each on 16 vCPUs (AMD EPYC, Intel Xeon).", "r²SCAN+rVV10 relaxation in VASP, 6 runs (99 atoms): 839 to 2,792 s each on 16 vCPUs (AMD EPYC, Intel Xeon).", "r²SCAN response to a field in VASP, 4 runs (99 atoms): 1,275 to 1,949 s each on 16 vCPUs (AMD EPYC).", "r²SCAN+rVV10 force constants in VASP, 4 runs (99 atoms): 1,138 to 1,281 s each on 16 vCPUs (AMD EPYC).", "r²SCAN+rVV10 elastic constants in VASP, 6 runs (99 atoms): 1,681 to 2,446 s each on 16 vCPUs (AMD EPYC, Intel Xeon).", "HSE06 levels in VASP, 4 runs (99 atoms): 110 to 217 s each on 16 vCPUs (AMD EPYC, Intel Xeon).", "r²SCAN optical spectrum in VASP, 4 runs (99 atoms): 1,044 to 1,698 s each on 16 vCPUs (AMD EPYC)."]}